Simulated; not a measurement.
{"formula": "LiNdTiO4", "space_group": "P4/nmm", "property": "elastic stiffness", "method": {"name": "r²SCAN, from the stresses under strains of about 1% with the atoms relaxed, at 0 K", "program": "our DFT code", "known_error": "In our tests of r²SCAN on semiconductors and insulators without moments, the bulk modulus was typically 6% from the measured one (167 crystals), and the shear modulus 4%, mostly too high (57)."}, "notes": ["The constants are the independent ones, in Voigt's notation, with x along a and y in the plane of a and b.", "The first three moduli are a polycrystal's, as Hill's means of Reuss's and Voigt's bounds, and they give the sound speeds and the Debye temperature. The hydrostatic bulk modulus is a single crystal's, in the limit of zero pressure. The minimum conductivity is Cahill's estimate of what vibrations alone would carry in the same solid fully disordered, at high temperature, and isn't the crystal's.", "An elastically stable crystal can still have unstable vibrations.", "With 4f held in the core, any softening from those electrons' order or their response to a strain is left out. In our tests on 19 such crystals of trivalent lanthanides, eight of them elements, the bulk modulus was typically 4% from the measured one.", "The remaining notes are on the crystal's structure and ground state.", "Nd is calculated as trivalent, with its 4f electrons held in the core, so their moment and levels are left out. Its PAW file is pslibrary's, regenerated with an added f projector that was set by agreement with VASP.", "The gap in r²SCAN is usually too narrow, but the 4f levels that are left out, above all Pr's and Tb's, can really lie inside a wide gap, and make the real one narrower still."], "structure": {"origin_choice": 2, "cell": {"a": 3.712, "c": 12.152}, "sites": [["Li", "2a", 0.75, 0.25, 0], ["Nd", "2c", 0.25, 0.25, 0.3833], ["Ti", "2c", 0.25, 0.25, 0.7925], ["O", "2c", 0.25, 0.25, 0.576], ["O", "2c", 0.25, 0.25, 0.939], ["O", "4f", 0.75, 0.25, 0.2485]], "relaxed_in": "r²SCAN", "starting_structure": "a calculated one from the Materials Project"}, "values": {"bulk_modulus_GPa": 135, "shear_modulus_GPa": 62.8, "young_modulus_GPa": 163, "poisson_ratio": 0.3, "elastically_stable": true, "elastic_constants_GPa": {"C11": 249, "C12": 80.9, "C13": 114, "C33": 137, "C44": 78.3, "C66": 91.0}, "density_g_per_cm3": 5.22, "hydrostatic_bulk_modulus_GPa": 130, "bulk_modulus_bounds_GPa": [130, 139], "shear_modulus_bounds_GPa": [54.4, 71.2], "universal_anisotropy_index": 1.6, "bulk_over_shear_modulus": 2.14, "young_moduli_along_x_y_z_GPa": [153, 153, 58.3], "linear_compressibilities_along_x_y_z_per_TPa": [1.21, 1.21, 5.27], "longitudinal_sound_speed_km_per_s": 6.47, "transverse_sound_speed_km_per_s": 3.47, "mean_sound_speed_km_per_s": 3.88, "debye_temperature_K": 505, "minimum_lattice_thermal_conductivity_W_per_m_K": 1.4}, "ground_state": {"method": "r²SCAN", "program": "our DFT code", "energy_above_hull_meV_per_atom": 14, "magnetic_order_without_4f_moments": "none"}, "run_times": {"this_property": ["Our DFT code, r²SCAN relaxation in a fixed cell for the elastic constants, 4 runs (14 atoms, 128 k-points): from 14 s to 21 s (both of those: 5 steps) on 16 vCPUs (AMD EPYC), summing to 69 s.", "Our DFT code, r²SCAN relaxation in a fixed cell for the elastic constants (14 atoms, 128 k-points, 2 steps): 19 s on 4 vCPUs (AMD EPYC).", "Together these used 20 vCPU-minutes."]}}